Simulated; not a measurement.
{"formula": "Fe", "space_group": "Im-3m", "property": "the elastic constants, and the bulk, shear and Young's moduli", "method": {"name": "small strains, starting from the crystal as relaxed in r²SCAN", "program": "our DFT code", "run_in": "r²SCAN", "as_run": ["Our DFT code strained the relaxed crystal, in r²SCAN."], "in_general": "The cell is strained slightly along each independent direction, its atoms are relaxed, and the elastic constants are read from the stresses, in the ground state's own method and magnetic order. The moduli are Hill's means for a dense polycrystal at 0 K. They say how a perfect crystal gives at first, and nothing of when it yields or breaks. Our DFT code, VASP or ABINIT gives the forces and stresses, and our own scripts fit the constants to them. Outside our DFT code they also relax the atoms, and they correct VASP's stress for its cutoff."}, "notes": ["Our DFT code strained the relaxed crystal, in r²SCAN."], "structure": {"cell": {"a": 2.866}, "sites": [["Fe", "2a", 0, 0, 0]], "relaxed_in": "r²SCAN", "starting_structure": "a measured one from the Crystallography Open Database"}, "values": {"bulk_modulus_in_GPa": 177, "shear_modulus_in_GPa": 67, "Young's_modulus_in_GPa": 177}, "notes_on_the_results": {"notes": ["Elastic constants in GPa (atoms relaxed under strains of about 2%): C₁₁ = 225, C₁₂ = 153, C₄₄ = 99.6.", "A polycrystal, by Hill's mean: bulk modulus 177 GPa, shear modulus 66.5 GPa, Young's modulus 177 GPa, Poisson's ratio 0.33."]}, "run_times": {"this_calculation": ["Our DFT code, r²SCAN relaxation in a fixed cell for the elastic constants, 2 runs (1 atom, 33×33×33 k-mesh, spin-polarised, 1 step): 17 to 25 s each on 16 vCPUs (AMD EPYC).", "Our DFT code, r²SCAN relaxation in a fixed cell for the elastic constants (1 atom, 33×33×33 k-mesh, spin-polarised, 1 step): 16 s on 4 vCPUs (AMD EPYC).", "Together these used 12 vCPU-minutes."]}}